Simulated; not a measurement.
{"formula": "LaPt3P", "space_group": "P4mm", "property": "optical response and colour of a metal", "method": {"name": "r²SCAN", "program": "dft", "known_error": "In our tests on 21 metals, its reflectance near 633 nm missed the measured one by 4 percentage points in the median, but by 19 to 28 in copper, TiN and AuAl₂, and in an earlier test by 38 in VN."}, "notes": ["The spectrum is that of independent particles, without local fields or spin–orbit coupling. The free electrons' damping isn't calculated, but taken as 0.1 eV. The transitions between bands are smeared by 0.1 eV, and their lifetimes, which would smooth peaks and dips, are left out.", "A reflectance is a flat surface's at normal incidence, and the colour is that of its mirror reflection in daylight. They and ε are means over polarisations. The film is free-standing and has that mean ε, and the sunlight is AM1.5G. The sphere is far smaller than the wavelength, and a value for a range is a mean over photon energy.", "r²SCAN misplaces the f levels of La, so the transitions from or to them are unreliable.", "The lowest plasmon is taken as the first energy at which ε₁ rises through zero with an ε₂ under 2, or under 5 if that zero is sharp. The strongest peak of energy loss can lie far higher. Over 8 eV ε₁ often grazes zero, so the plasmon can be many eV wide, and another zero could have counted. Its energy hasn't been tested against measurement."], "values": {"unscreened_plasma_energy_of_free_electrons_eV": 3.88, "least_unscreened_plasma_energy_over_polarisations_eV": 3.74, "polarisation_of_plasmon_and_onset": "none, as they are those of the mean ε", "lowest_plasmon_eV": 13.89, "interband_onset_eV": null, "reflectance_percent": {"450 nm": 47, "550 nm": 50, "633 nm": 55, "650 nm": 57}, "permittivity_at_633_nm": {"ε1": -5.2, "ε2": 16}, "interband_ε2": {"0.5 eV": 49, "0.75 eV": 57, "1 eV": 42, "1.25 eV": 34, "1.5 eV": 27, "2 eV": 15, "3 eV": 13, "5 eV": 8.1}, "plasmonic_quality_−ε1/ε2_at_633_nm": 0.32, "colour_CIELAB": {"L*": 76, "a*": 2, "b*": 3, "C*": 4}, "sunlight_absorbed_by_an_opaque_piece_percent": 42, "daylight_through_a_10_nm_film_percent": 31, "width_of_hyperbolic_range_eV": 0.0, "absorption_of_a_small_sphere_in_water_um2_per_um3": {"400 to 700 nm": 17, "700 to 1350 nm": 5.0}, "mean_interband_ε2_from_800_to_2500_nm": 42}, "structure": {"cell": {"a": 4.091, "c": 5.487}, "sites": [["La", "1a", 0, 0, 0], ["Pt", "1b", 0.5, 0.5, 0.1528], ["Pt", "2c", 0.5, 0, 0.5107], ["P", "1b", 0.5, 0.5, 0.7352]], "relaxed_in": "r²SCAN", "starting_structure": "a guess, made by putting other elements into another crystal's structure, and relaxing or resizing it with learned potentials"}, "ground_state": {"method": "r²SCAN", "program": "dft", "energy_above_hull_meV_per_atom": 15, "magnetic_order": "none"}, "notes_on_the_results": {"notes": ["The free electrons' plasma energy is 3.88 eV (3.7 across c and 4.1 along c). The mean ε₁ first rises through zero at 0.56 eV, but with an ε₂ of 60 that is too damped to count as a plasmon. The lowest zero that is sharp, or has little loss, is the plasmon at 13.89 eV.", "Up to 8 eV, the mean ε₂ of the transitions between bands has a local peak of 60 at 0.7 eV. It is already over 1 at 0.3 eV, the lowest energy that is looked at, so no onset is given. A clear window, in which it stays under 1 just above the plasmon, is looked for only where the plasmon lies under 5 eV.", "At 633 nm, by axis, ε is −7.8 + 20i across c and 0.16 + 9.1i along c. Depending on the polarisation, it reflects 62% across c and 40% along c, a contrast of 22 points.", "The absorption of a small sphere of it in water has no strong, clear peak between 0.5 and 5 eV, but rises to 51 μm² per μm³ by 5 eV. The sphere's plasmon needs ε₁ near −3.5 and a small ε₂.", "From 1.96 eV to 3.39 eV, ε₁ is negative for one polarisation and positive for another, and that is the widest of several such stretches. But to count as hyperbolic it has to be larger in size than ε₂ in both, and no such range is 0.05 eV wide. Within that stretch it comes nearest at 2.07 eV, where ε is −5.6 + 17i across c and 3.2 + 9.1i along c.", "The remaining notes are on the crystal's structure and ground state.", "The crystal lies 15 meV per atom above another structure of this formula, one from our own calculations in space group P4/nmm."]}, "run_times": {"this_property": ["r²SCAN single point with independent-particle optics (5 atoms, 640 k-points, 320-point k-mesh for the optics, 91 bands, k·p interpolation between the k-points): 49 s on 4 vCPUs (AMD EPYC)."]}}